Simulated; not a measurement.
{"formula": "EuZnSi", "space_group": "P6_3/mmc", "property": "optical response and colour of a metal", "method": {"name": "r²SCAN", "program": "dft", "known_error": "In our tests on 21 metals, its reflectance near 633 nm missed the measured one by 4 percentage points in the median, but by 19 to 28 in copper, TiN and AuAl₂, and in an earlier test by 38 in VN."}, "notes": ["The spectrum is that of independent particles, without local fields or spin–orbit coupling. The free electrons' damping isn't calculated, but taken as 0.1 eV. The transitions between bands are smeared by 0.1 eV, and their lifetimes, which would smooth peaks and dips, are left out.", "A reflectance is a flat surface's at normal incidence, and the colour is that of its mirror reflection in daylight. They and ε are means over polarisations. The film is free-standing and has that mean ε, and the sunlight is AM1.5G. The sphere is far smaller than the wavelength, and a value for a range is a mean over photon energy. The dip is the lowest clear local minimum from 390 to 750 nm, and its place is only rough.", "These are the figures of the magnetic order that is given, and can change much with that order. The plasma energy and colour can be far off if the moments are false. r²SCAN misplaces the f levels of Eu, so the transitions from or to them are unreliable.", "The lowest plasmon is taken as the first energy at which ε₁ rises through zero with an ε₂ under 2, or under 5 if that zero is sharp. The strongest peak of energy loss can lie far higher. Over 8 eV ε₁ often grazes zero, so the plasmon can be many eV wide, and another zero could have counted. Its energy hasn't been tested against measurement.", "The remaining notes are on the crystal's structure and ground state.", "r²SCAN puts Eu's filled 4f levels too high, which narrows the gap of a compound of divalent Eu or closes it, and its volume can be 5% too small.", "r²SCAN can choose the wrong magnetic order in a metal."], "caution": "The crystal's structure or ground state is in some doubt; see the notes after the results.", "structure": {"cell": {"a": 4.208, "c": 8.608}, "sites": [["Eu", "2a", 0, 0, 0], ["Zn", "2c", "1/3", "2/3", 0.25], ["Si", "2d", "1/3", "2/3", 0.75]], "relaxed_in": "r²SCAN", "starting_structure": "a measured one from the Crystallography Open Database"}, "values": {"unscreened_plasma_energy_of_free_electrons_eV": 2.35, "least_unscreened_plasma_energy_over_polarisations_eV": 1.85, "polarisation_of_plasmon_and_onset": "across c", "lowest_plasmon_eV": 13.06, "interband_onset_eV": null, "reflectance_percent": {"450 nm": 36, "550 nm": 42, "633 nm": 45, "650 nm": 46}, "permittivity_at_633_nm": {"ε1": 3.8, "ε2": 15}, "dip_in_reflectance": {"wavelength_nm": 420, "reflectance_percent": 33}, "interband_ε2": {"0.5 eV": 29, "0.75 eV": 12, "1 eV": 10, "1.25 eV": 13, "1.5 eV": 17, "2 eV": 15, "3 eV": 8.4, "5 eV": 8.4}, "colour_CIELAB": {"L*": 71, "a*": -1, "b*": 7, "C*": 7}, "sunlight_absorbed_by_an_opaque_piece_percent": 56, "daylight_through_a_10_nm_film_percent": 33, "width_of_hyperbolic_range_eV": 0.0, "absorption_of_a_small_sphere_in_water_um2_per_um3": {"400 to 700 nm": 17, "700 to 1350 nm": 5.2}, "mean_interband_ε2_from_800_to_2500_nm": 14}, "ground_state": {"method": "r²SCAN", "program": "dft", "energy_above_hull_meV_per_atom": 0, "magnetic_order": "ferromagnetic"}, "notes_on_the_results": {"notes": ["The free electrons' plasma energy is 2.35 eV (2.6 across c and 1.9 along c). The plasmon is given for light polarised across c, where the crystal conducts best. That polarisation's ε₁ first rises through zero at 0.79 eV, but with an ε₂ of 13 that is too damped to count as a plasmon. The lowest zero that is sharp, or has little loss, is the plasmon at 13.06 eV.", "Up to 8 eV, the mean ε₂ of the transitions between bands has local peaks of 19 at 1.6 eV and 13 at 3.8 eV. For light polarised across c, the ε₂ of the transitions between bands is already over 1 at 0.3 eV, the lowest energy that is looked at, so no onset is given. A clear window, in which it stays under 1 just above the plasmon, is looked for only where the plasmon lies under 5 eV.", "At 633 nm, depending on the polarisation, it reflects 47% across c and 42% along c, a contrast of 5 points.", "The absorption of a small sphere of it in water has no strong, clear peak between 0.5 and 5 eV, but rises to 59 μm² per μm³ by 5 eV. The sphere's plasmon needs ε₁ near −3.5 and a small ε₂.", "From 3.94 eV to 5.41 eV, ε₁ is negative for one polarisation and positive for another, and that is the widest of several such stretches. But to count as hyperbolic it has to be larger in size than ε₂ in both, and no such range is 0.05 eV wide. Within that stretch it comes nearest at 4.66 eV, where ε is −3.0 + 10i across c and 2.9 + 9.5i along c.", "The remaining notes are on the crystal's structure and ground state.", "Learned potentials relaxed some other structures of this formula and put them higher, and DFT didn't calculate them, so one may still be lower."]}, "run_times": {"this_property": ["r²SCAN single point with independent-particle optics (6 atoms, 864 k-points, 62 empty bands, spin-polarised): 53 min on 4 vCPUs (Intel Xeon)."]}}